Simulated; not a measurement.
{"formula": "Ba2PN3", "space_group": "P-1", "property": "Seebeck coefficient against doping and temperature", "of": {"carriers": "holes"}, "method": {"name": "Boltzmann equation at a constant relaxation time, on r²SCAN's bands with spin–orbit coupling", "program": "The DFT code and BoltzTraP2 26.3.1", "known_error": "In our only tests with gaps over 1 eV in r²SCAN, on three oxides and TiCoSb, whose gaps reach 2.2 eV, it fell short of all 14 measured coefficients, typically by a third."}, "notes": ["BoltzTraP2 interpolated the bands from 516 k-points that symmetry leaves distinct, and misses further points near the edges by about 1 meV.", "Each mass is that of one parabolic band with as many holes and the same conductivity or Seebeck coefficient.", "The values without an axis are for grains of all orientations side by side. In so low a symmetry the axes are the conductivity's principal ones, which are found anew at each doping and temperature.", "While one sign of carrier conducts, the coefficient depends on how the relaxation time changes with energy, and not on its length. The second set of values has scattering in proportion to the density of states, which in doped crystals missed measurements by more, nearly always falling short, and sometimes had the wrong sign.", "The highest power factor is sought among the dopings of 10¹⁷ to 10²¹ per cm³ that give the coefficient the carriers' own sign, and leave the Fermi level within 0.5 eV of the gap.", "Doping only moves the Fermi level in the static crystal's bands, which is crude at 10²¹ per cm³. Phonon drag and polarons are left out, and whether the crystal can be so doped or so heated isn't calculated.", "The remaining notes are on the crystal's structure and ground state.", "The gap in r²SCAN is typically 20 to 30% too narrow, by our tests."], "structure": {"cell": {"a": 5.942, "b": 6.208, "c": 6.973, "alpha": 72.72, "beta": 66.41, "gamma": 62.31}, "sites": [["Ba", "2i", 0.0752, 0.1921, 0.1602], ["Ba", "2i", 0.3289, 0.5605, 0.3028], ["P", "2i", 0.3744, 0.0552, 0.6797], ["N", "2i", 0.1817, 0.3365, 0.7266], ["N", "2i", 0.3166, 0.9616, 0.4979], ["N", "2i", 0.3914, 0.8489, 0.887]], "relaxed_in": "r²SCAN", "starting_structure": "a guess, made by putting other elements into another crystal's structure, and relaxing or resizing it with learned potentials"}, "values": {"net_doping_per_cm3": [1e+18, 1e+19, 1e+20, 1e+21], "seebeck_coefficient_microvolt_per_K": {"300 K": [685, 487, 293, 122], "600 K": [760, 562, 364, 168], "900 K": [788, 590, 391, 192]}, "seebeck_coefficient_with_scattering_by_density_of_states_microvolt_per_K": {"300 K": [592, 394, 207, 66], "600 K": [705, 507, 311, 131], "900 K": [754, 556, 359, 166]}, "seebeck_coefficient_by_axis_microvolt_per_K": {"best conducting": {"300 K": [686, 488, 294, 120], "600 K": [759, 561, 363, 169], "900 K": [789, 590, 392, 192]}, "second": {"300 K": [680, 483, 290, 126], "600 K": [760, 562, 364, 167], "900 K": [785, 587, 388, 188]}, "third": {"300 K": [692, 493, 297, 122], "600 K": [762, 564, 366, 171], "900 K": [794, 596, 398, 200]}}, "conductivity_over_relaxation_time_1e18_per_ohm_m_s": {"300 K": [0.013, 0.13, 1.3, 11], "600 K": [0.0091, 0.09, 0.89, 7.9], "900 K": [0.0067, 0.067, 0.66, 6.0]}, "conductivity_over_relaxation_time_by_axis_1e18_per_ohm_m_s": {"best conducting": {"300 K": [0.017, 0.17, 1.7, 14], "600 K": [0.012, 0.12, 1.2, 10], "900 K": [0.0087, 0.087, 0.86, 7.9]}, "second": {"300 K": [0.016, 0.16, 1.6, 13], "600 K": [0.011, 0.11, 1.1, 9.7], "900 K": [0.0082, 0.082, 0.81, 7.3]}, "third": {"300 K": [0.0059, 0.059, 0.58, 4.8], "600 K": [0.0042, 0.042, 0.42, 3.7], "900 K": [0.0032, 0.032, 0.32, 2.9]}}, "fermi_level_below_the_valence_band_top_eV": {"300 K": [-0.14, -0.08, -0.01, 0.07], "600 K": [-0.34, -0.22, -0.1, 0.03], "900 K": [-0.57, -0.39, -0.21, -0.02]}, "conductivity_mass_in_electron_masses": {"300 K": [2.2, 2.2, 2.2, 2.7], "600 K": [3.1, 3.1, 3.2, 3.6], "900 K": [4.2, 4.2, 4.2, 4.7]}, "seebeck_mass_in_electron_masses": {"300 K": [4.4, 4.4, 4.5, 4.6], "600 K": [3.9, 3.9, 3.9, 3.6], "900 K": [3.3, 3.3, 3.2, 3.0]}, "highest_power_factor_over_relaxation_time_1e10_W_per_m_K2_s": {"300 K": 17, "600 K": 23, "900 K": 22}, "doping_at_that_power_factor_per_cm3": {"300 K": 6e+20, "600 K": 8e+20, "900 K": 1e+21}, "seebeck_coefficient_at_that_power_factor_microvolt_per_K": {"300 K": 156, "600 K": 188, "900 K": 195}, "gap_of_these_bands_eV": 2.23}, "ground_state": {"method": "r²SCAN", "program": "dft", "energy_above_hull_meV_per_atom": 0, "magnetic_order": "none"}, "notes_on_the_results": {"notes": ["The bands have a gap of 2.23 eV, against a gap of 2.23 eV without spin–orbit coupling.", "Within 0.3 eV of their top, the valence bands have maxima at Γ (one valley), at a point near k = (−0.11, 0.43, 0.24) (2 valleys, 0.02 eV lower), at a point near k = (0.06, 0.31, 0.11) (2 valleys, 0.26 eV lower) and at the zone-boundary point k = (0, 0.5, 0.5) (one valley, 0.28 eV lower). Here k is in the reciprocal axes of the conventional cell. Valleys with a barrier of under 15 meV between them count as one."]}, "run_times": {"this_property": ["r²SCAN+SOC single point with band energies, 3 runs (12 atoms, 48 k-points): from 32 s (bands at 148 k-points) to 46 s (bands at 298 k-points) on 16 vCPUs (Intel Xeon), summing to 2.0 min.", "BoltzTraP2, band interpolation and Boltzmann transport (12 atoms, 10 bands, 516 irreducible k-points): 11 s on 4 vCPUs (Intel Xeon).", "BoltzTraP2, band interpolation and search for valleys (12 atoms, 10 bands, 516 irreducible k-points): 6 s on 4 vCPUs (Intel Xeon).", "Together these used 33 vCPU-minutes."]}}